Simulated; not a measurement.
{"formula": "NdBO3", "space_group": "P-1", "property": "electric field gradients and quadrupole couplings", "method": {"name": "r²SCAN", "program": "our DFT code", "known_error": "In our tests on 74 crystals, 83 quadrupole couplings of various elements lay typically 10% from the measured ones, and within 25% four times in five, though small ones can be far off."}, "notes": ["The gradients are for atoms at rest. Vzz is the tensor's principal value of largest size. A coupling is the size of eQVzz/h, for the isotope's tabulated quadrupole moment Q (Stone, IAEA, INDC(NDS)-0833, 2021). A site's number counts its element's sites in the structure's order.", "Any hyperfine field from the 4f moments of Nd is left out.", "The remaining notes are on the crystal's structure and ground state.", "A real form can lie above another if it is made at high pressure or temperature. DFT can also misrank two forms, as r²SCAN puts rutile above anatase, and hcp Co above bcc.", "Nd is calculated as trivalent, with its 4f electrons held in the core, so their moment and levels are left out. Its PAW file is pslibrary's, regenerated with an added f projector that was set by agreement with VASP.", "The gap in r²SCAN is usually too narrow, but the 4f levels that are left out, above all Pr's and Tb's, can really lie inside a wide gap, and make the real one narrower still."], "caution": "Some of these results are doubtful; see the notes after them.", "structure": {"cell": {"a": 6.313, "b": 6.576, "c": 6.576, "alpha": 93.77, "beta": 107.98, "gamma": 107.18}, "sites": [["Nd", "2i", 0.0627, 0.3475, 0.2711], ["Nd", "2i", 0.4365, 0.215, 0.8093], ["B", "2i", 0.0233, 0.7864, 0.2423], ["B", "2i", 0.4954, 0.2742, 0.2745], ["O", "2i", 0.0265, 0.0268, 0.767], ["O", "2i", 0.0877, 0.3601, 0.6469], ["O", "2i", 0.1481, 0.7171, 0.1301], ["O", "2i", 0.3753, 0.8308, 0.799], ["O", "2i", 0.3794, 0.3843, 0.1284], ["O", "2i", 0.4629, 0.2705, 0.4684]], "relaxed_in": "r²SCAN", "starting_structure": "a measured one from the Crystallography Open Database"}, "values": {"sites": {"Nd1": {"Vzz_1e21_V_per_m2": null}, "Nd2": {"Vzz_1e21_V_per_m2": null}, "B1": {"Vzz_1e21_V_per_m2": 2.67, "asymmetry": 0.19, "Vzz_axis": "at 87° to its shortest bond (to O)", "isotope": "11B", "quadrupole_coupling_size_MHz": 2.62, "highest_NQR_line_MHz": 1.32}, "B2": {"Vzz_1e21_V_per_m2": 2.68, "asymmetry": 0.19, "Vzz_axis": "at 89° to its shortest bond (to O)", "isotope": "11B", "quadrupole_coupling_size_MHz": 2.63, "highest_NQR_line_MHz": 1.32}, "O1": {"Vzz_1e21_V_per_m2": -5.82, "asymmetry": 0.75, "isotope": "17O", "quadrupole_coupling_size_MHz": 3.61, "highest_NQR_line_MHz": 0.993}, "O2": {"Vzz_1e21_V_per_m2": -4.71, "asymmetry": 0.92, "isotope": "17O", "quadrupole_coupling_size_MHz": 2.91, "highest_NQR_line_MHz": 0.781}, "O3": {"Vzz_1e21_V_per_m2": 5.1, "asymmetry": 0.9, "isotope": "17O", "quadrupole_coupling_size_MHz": 3.15, "highest_NQR_line_MHz": 0.848}, "O4": {"Vzz_1e21_V_per_m2": -4.78, "asymmetry": 0.91, "isotope": "17O", "quadrupole_coupling_size_MHz": 2.96, "highest_NQR_line_MHz": 0.795}, "O5": {"Vzz_1e21_V_per_m2": 4.48, "asymmetry": 0.95, "isotope": "17O", "quadrupole_coupling_size_MHz": 2.77, "highest_NQR_line_MHz": 0.739}, "O6": {"Vzz_1e21_V_per_m2": -5.91, "asymmetry": 0.6, "isotope": "17O", "quadrupole_coupling_size_MHz": 3.66, "highest_NQR_line_MHz": 1.03}}}, "ground_state": {"method": "r²SCAN", "program": "our DFT code", "energy_above_hull_meV_per_atom": 6, "magnetic_order_without_4f_moments": "none"}, "notes_on_the_results": {"notes": ["In 10²¹ V/m², Vzz comes out as +13.8 (asymmetry 0.34) at Nd1 and −10.6 (asymmetry 0.49) at Nd2. That isn't given as a value, since the 4f electrons are frozen as a round shell, which leaves out their own gradient.", "By Löwdin's projections, B1's p orbital along the axis of Vzz holds 0.54 electrons, and the two across it 0.65 each on average; B2's p orbital along the axis of Vzz holds 0.54 electrons, and the two across it 0.65 each on average. These counts move charge from anions to cations, so they compare only between sites with like neighbours, and to about 0.03 electron. In our tests an imbalance of under 0.2 electron followed the gradient poorly.", "Where the asymmetry is near 1, Vzz's sign and axis say little.", "The remaining notes are on the crystal's structure and ground state.", "The crystal lies 6 meV per atom above another structure of this formula, a measured one (COD 7209470) in space group Pnma."]}, "run_times": {"this_property": ["Our DFT code, r²SCAN single point with electric field gradients (20 atoms, 180 k-points): 9 s on 16 vCPUs (AMD EPYC).", "Our DFT code, r²SCAN single point (20 atoms, 180 k-points): 16 s on 16 vCPUs (AMD EPYC).", "Together these used 6.7 vCPU-minutes."]}}